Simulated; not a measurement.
{"material": "amorphous Ni₆₇Zr₃₃", "nominal_atomic_percent": {"Ni": 67.0, "Zr": 33.0}, "how_its_cells_were_made": "The learned potential PET-MAD-S 1.6 cooled 6 melts of about 100 atoms (starting temperature 1800 to 2000 K) at 14 to 16 K/ps, with its pressure corrected to DFT's, to 45% of their starting temperature, and then to 300 K in a few ps. VASP, in r²SCAN at one k-point, without spin, then relaxed each glass's atoms and volume at 0 K. So fast a quench leaves more disorder than a real glass has, and the composition may really crystallise or unmix.", "cells": 6, "density": {"method": "The volume that VASP's r²SCAN gave after the learned potential's quench.", "known_error": "Against 31 measured amorphous metals it was 3% high on average, and its root-mean-square error in a change was 9%.", "g_per_cm3": 8.1}, "resistivity": {"method": "Calculated by the Kubo–Greenwood formula, in r²SCAN without spin, by our plane-wave PAW DFT code, at 500 eV on a shifted 3×3×3 mesh. The formula's delta function is broadened to a half-width of 0.1 eV at 1/e of its height. The cells' conductivities are averaged over the axes and then over the cells. The structure is VASP's relaxed one, with no thermal motion, so the temperature enters only by the Fermi function. Spin–orbit coupling, localisation beyond the cell, and a real sample's impurities, voids and surfaces are left out.", "known_error": "It narrowly missed our bar on 93 measured amorphous metals with under 40% of Mn, Fe and Co. It was about 10% low on average, and the root-mean-square error of the logarithm was 26% (32% among films), against 53% for one constant. By a split made afterwards, the 71 that are based on transition metals give 21% against 28%, with 83% of clearly different pairs in the right order, where our bar is 85%. All ten that measure over 300 µΩ cm came out at 0.4 to 0.7 of that. Only one of the 93 held nitrogen, and none was a boride or phosphide of an early transition metal.", "numerical_tests": "In tests on other cells, a 4×4×4 mesh moved seven resistivities by −2 to +7%. In PBEsol, 200 atoms moved three glasses' by about 1%, and raised a better conductor's by 19%. Our own sum on VASP's matrix elements agreed within 3% in three cells, in r²SCAN and PBEsol.", "cautions": ["Some of these results are doubtful; see the notes after them."], "at_300_k_microohm_cm": 162.0, "its_standard_error_over_the_cells": 4.0, "by_cell_microohm_cm": {"1": 181.0, "2": 156.0, "3": 154.0, "4": 159.0, "5": 167.0, "6": 157.0}, "at_other_broadenings_microohm_cm": {"0.05 eV": 165.0, "0.2 eV": 163.0, "0.4 eV": 162.0}, "notes_on_the_results": {"cautions": ["In cell 3, Bragg reflections are stronger than in most of our glasses, and such partial order can lower the resistivity.", "In cell 1, the program found no broadening at which the conductivity is level at 300 K.", "Among the checked alloys that were calculated at 100 to 200 µΩ cm, one constant did as well as this method (22%), so a small difference from another such alloy may not be real."]}}, "thermal_conductivity": {"method": "The electrons' part is from the same Kubo–Greenwood sums, in r²SCAN without spin, by our plane-wave PAW DFT code. The vibrations' part is by the harmonic theory of Allen and Feldman, in r²SCAN without spin, by our plane-wave PAW DFT code. That relaxed the atoms of cells 1 and 2 again, and found the force constants by perturbation theory, at 500 eV and Γ with the levels smeared by 0.2 eV. They were interpolated to 4×4×4 wavevectors, and the theory's delta function was given a standard deviation of 0.54 meV. The structure is frozen at every temperature. Anharmonicity and the long free paths of sound waves are left out.", "known_error": "It failed our check on 17 totals from laboratories, with a root-mean-square error of the logarithm of 44%, against 42% for a guess from one resistivity for all. Without one paper's three Fe–Sn films, whose values are indirect, those are 27 and 39%. By a split made afterwards, the seven non-magnetic ones, all bulk glasses of Zr or Pd, give 9 and 15%, but are too few to judge by. The electrons' part has the resistivity's error. In five non-magnetic glasses the vibrations' part was 0.4 to 0.8 of what the measured total leaves after the Wiedemann–Franz law. Only room temperature was compared.", "total_at_300_k_w_per_m_k": 5.17, "electrons_part_at_300_k_w_per_m_k": 4.44, "their_lorenz_number_v2_per_k2": 2.39e-08, "vibrations_part_at_300_k_w_per_m_k": 0.73, "total_by_temperature_w_per_m_k": {"100 K": 2.08, "150 K": 2.91, "200 K": 3.69, "250 K": 4.43, "300 K": 5.17, "400 K": 6.63, "500 K": 8.09, "600 K": 9.56}}, "thermopower": {"method": "The same Kubo–Greenwood sums, in r²SCAN without spin, by our plane-wave PAW DFT code.", "known_error": "It isn't converged in the mesh or the broadening, and halving or doubling that flipped its sign in about a third of 270 alloys. In three papers' nine glasses, eight of them based on Ca or Ga, its sign was right, and its root-mean-square error was 4 µV/K, against 6 for guessing zero. It didn't follow their changes with composition.", "at_300_k_microvolt_per_k": 0.1, "its_standard_error_over_the_cells": 1.0, "at_other_broadenings_microvolt_per_k": {"0.05 eV": 3.0, "0.2 eV": -0.5}}, "density_of_states": {"method": "Our sums over the same levels, in r²SCAN without spin, by our plane-wave PAW DFT code, each broadened by exp(−x²/s²) with s = 0.15 eV, and counting both spins.", "known_error": "It wasn't checked against measurements. A measured Sommerfeld coefficient is larger than the bare one, by the electrons' coupling to vibrations and spins.", "at_the_fermi_level_per_ev_and_atom": 0.72, "bare_sommerfeld_coefficient_mj_per_k2_and_mole_of_atoms": 1.7, "by_depth_below_the_fermi_level_per_ev_and_atom": {"0.5 eV": 0.97, "1 eV": 1.87, "1.5 eV": 2.31, "2 eV": 2.24, "2.5 eV": 2.31, "3 eV": 2.04, "3.5 eV": 1.47, "4 eV": 0.94, "4.5 eV": 0.56, "5 eV": 0.32, "5.5 eV": 0.2, "6 eV": 0.16, "6.5 eV": 0.1, "7 eV": 0.09, "7.5 eV": 0.05, "8 eV": 0.03}}, "thermodynamics": {"method": "Our harmonic sums over the modes of cells 1 and 2, in r²SCAN without spin, by our plane-wave PAW DFT code, at constant volume and with no part for electrons or spins.", "known_error": "They weren't checked against measurements. They leave out anharmonicity, expansion, the glass transition and the configurational entropy.", "heat_capacity_j_per_g_k": {"100 K": 0.228, "150 K": 0.287, "200 K": 0.315, "250 K": 0.33, "300 K": 0.338, "400 K": 0.347, "500 K": 0.351, "600 K": 0.354}, "vibrational_entropy_at_300_k_j_per_k_and_mole_of_atoms": 33.9, "zero_point_energy_mev_per_atom": 30.9}, "run_times": ["r²SCAN ground state and Kubo–Greenwood sums in our DFT code, 6 runs (100 atoms): 232 to 316 s each on 16 vCPUs (AMD EPYC).", "r²SCAN relaxation, perturbation theory and Allen–Feldman sums in our DFT code, 2 runs (100 atoms): 865 to 949 s each on 16 vCPUs (AMD EPYC)."]}